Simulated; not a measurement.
{"fragment": "Al(CH3CH(CH3)O)(C2H5)2", "formula": "AlC7H17O", "face": "γ-TiAl(110)", "about": "Part of a network of reactions for the thermal atomic layer deposition of TiAl on itself. The slab was cut from the crystal at rev-vdW-DF2's lattice (a = 2.808, c = 4.064 Å), and is 8.4 Å thick, with its lowest 57% of atoms held and Al outermost. Its indices are those of the usual four-atom cell, whose a is √2 times that one. In rev-vdW-DF2 it had the lowest surface energy, by only 1 to 3%, of 8 endings of 5 low-index faces that aren't polar, each in its smallest cell, at chemical potentials midway between those of the film's equilibria with its two neighbouring solids. In rev-vdW-DF2's tests of this slab with Cl, CO and an adatom, a finer k-mesh than the energies' moved an energy of adsorption by up to 0.02 eV (1.3%), a wider cell (where the site was the same) by 0.02 eV (1.4%), and more held layers by 0.09 eV (6.0%), where the percentages are of those energies' mean size. The film is taken to be this form of the crystal, though it may grow in another, or be amorphous. The clean slab has no moment in rev-vdW-DF2, but r²SCAN+rVV10 has a magnetic state that is 5 meV an atom lower, which isn't used.", "method": "Plane-wave PAW DFT. rev-vdW-DF2 made the structures and vibrations, from starts that learned potentials proposed, and r²SCAN+rVV10, optB88-vdW and RPBE are single points on those structures. optB88-vdW is close kin to rev-vdW-DF2, so their agreement shows little, and RPBE has no dispersion, so it binds large fragments too weakly. A star marks what is adsorbed. Each fragment is alone in its cell on a clean face, where a film that grows is crowded and rough. Energies are electronic, with no zero-point energy unless they say so. The slab is Al48Ti36, with its lowest 48 atoms held, in a cell of 1.37 nm² by 27.5 Å, with a dipole correction. Its k-mesh is 2×2 shifted for structures and 3×3 for energies, which are extrapolated from a Gaussian smearing of 0.2 eV. Each energy had a search for lower electronic states. rev-vdW-DF2's also tested for a magnet, and the other methods have spin only where it found one. Free molecules and solids were relaxed in rev-vdW-DF2 too, in cells and meshes of their own, and each method has one cutoff for them and the slab. Atoms count as bonded within 1.22 times the sum of their covalent radii plus 0.1 Å, and hollows of different stacking aren't told apart. Wavenumbers are with the slab held still, so by the reduced mass the stretch of a bond to one of its atoms is too low, by up to about half where that atom is much the lighter.", "search": "The learned potential PET-MAD relaxed 112 starts, which were made by docking it at random sites. It then tried 96 changes to the lowest. Another learned potential relaxed 144 more starts. DFT relaxed 5 of the proposed structures.", "known_errors": ["Against 9 binding energies of H, O and small molecules on Ru, Rh and Ir, derived from measurements, the mean absolute error was 0.33 eV (29% of the mean size) in rev-vdW-DF2, 0.49 (43%) in r²SCAN+rVV10, 0.33 (29%) in optB88-vdW and 0.29 (25%) in RPBE. In rev-vdW-DF2, all of them were too strong. RPBE's error is mostly that of NH₃ and two alkanes, which it binds too weakly or not at all. In rev-vdW-DF2, 7 differences between them of over 0.2 eV (0.61 on average) were 25% off, and 100% had the right sign. So rev-vdW-DF2 missed our pass mark (0.2 eV and 25%, with differences under 50% off and 85% right in sign). Trends between faces are barely tested. No measured case had a halogen, a precursor or a large ligand, or was on Mo or a compound.", "In all 26 whole reactions that were checked against tabulated enthalpies (of metal halides, carbonyls and RuO₄), all four methods put the way from the gaseous precursor to the film too far uphill, by a mean 1.6 to 1.9 eV a molecule (47% to 57% of the mean size). Their spread doesn't show this error, and how it's shared among the steps is unknown.", "A random 75 early fragments were searched again, about three times as hard and from another seed. In rev-vdW-DF2 that found a state over 0.1 eV lower (3% of a mean formation energy) in 6 of them, by at most 0.8 eV. The larger ones among them had had about 50 to 65 starts on PET-MAD, where later ones have 112."], "first_starts_that_became_something_else_on_PET-MAD": {"Al(CH3CH(CH3)O)(C2H5)* + C2H5*": 13}, "adsorption_energy_eV": {"reaction": "Al(CH3CH(CH3)O)(C2H5)2(g) → Al(CH3CH(CH3)O)(C2H5)2*", "rev-vdW-DF2": -2.04, "r²SCAN+rVV10": -2.29, "optB88-vdW": -2.1, "RPBE": -0.61, "range": "1.68 eV, 95% of their mean size (0.25 eV without RPBE)", "signs": "agree"}, "formation_energy_eV": {"reaction": "Al(solid) + 7 CH4(g) + H2O(g) → Al(CH3CH(CH3)O)(C2H5)2* + 6.5 H2(g)", "rev-vdW-DF2": 2.17, "r²SCAN+rVV10": 2.5, "optB88-vdW": 1.83, "RPBE": 4.59, "range": "2.76 eV, 100% of their mean size (0.67 eV without RPBE)", "signs": "agree"}, "desorption": {"about": "Whole, by detailed balance with an ideal gas, assuming that every collision sticks with no barrier, on 15 sites a nm². It may react sooner. The adsorbate's atoms vibrate harmonically on a rigid slab, with imaginary modes and those under 50 cm⁻¹ raised to that, which understates the entropy of what is loosely bound.", "°C": [200, 300, 400], "rev-vdW-DF2_zero_point_change_on_adsorbing_eV": 0.01, "free_energy_of_adsorption_at_10_Pa_eV": {"rev-vdW-DF2": [-0.47, -0.15, 0.17], "r²SCAN+rVV10": [-0.72, -0.4, -0.08], "optB88-vdW": [-0.53, -0.21, 0.11]}, "log10_rate_constant_per_s": {"rev-vdW-DF2": [-1.2, 2.5, 5.0], "r²SCAN+rVV10": [-3.8, 0.3, 3.1], "optB88-vdW": [-1.8, 1.9, 4.5], "range": [2.6, 2.2, 1.9]}, "unbound_at_this_structure_or_too_weakly_bound_for_a_rate_in": ["RPBE"]}, "in_rev-vdW-DF2": {"bonded": "Al to 4 Al and 1 Ti; C to 1 Al; O to 1 Al", "bonds_to_the_slab_Å": {"Al1–Al(s)": [2.65, 2.83, 3.01, 3.13], "Al1–Ti(s)": [2.84], "C2–Al(s)": [2.17], "O26–Al(s)": [1.89]}, "own_bonds_Å": {"Al1–C2": 2.32, "C2–C5": 1.53, "Al1–C9": 2.0, "C9–C12": 1.54, "C16–C20": 1.52, "C20–C22": 1.52, "Al1–O26": 1.88, "C20–O26": 1.46}, "bader_charge_e": -1.03, "bader_charges_e": {"Al1": 1.51, "C2": -0.79, "C5": 0.02, "C9": -0.64, "C12": 0.03, "C16": 0.01, "C20": 0.46, "C22": 0.02, "O26": -1.46}, "work_function_eV": {"clean": 4.29, "with_it": 3.82}, "d_band_centre_of_the_bonded_atoms_when_clean_eV": 1.13, "largest_move_of_a_slab_atom_Å": 0.26, "wavenumbers_cm-1": "45 57 62 71 92 105 108 117 130 136 148 180 188 196 224 235 242 269 295 329 367 383 413 427 507 537 568 582 810 870 897 903 905 917 938 940 976 986 1089 1124 1158 1164 1174 1192 1209 1317 1331 1350 1358 1359 1364 1375 1381 1427 1427 1433 1439 1439 1446 1452 1459 2850 2871 2895 2910 2921 2922 2928 2929 2935 2970 2976 2989 2994 2996 3003 3008 3014", "poses_and_their_eV_above_it_on_the_structures_mesh": [["Al to 4 Al and 1 Ti; C to 1 Al; O to 1 Al", 0.0], ["Al to 3 Al and 1 Ti; C to 1 Al; O to 1 Al", 0.02], ["Al to 2 Al and 1 Ti; C to 1 Al; O to 1 Al", 0.09]], "structure_Å": "Al1 0.00 0.00 1.57; C2 -1.74 -1.29 2.41; H3 -1.91 -2.39 2.39; H4 -0.87 -1.24 3.11; C5 -2.93 -0.58 3.06; H6 -3.86 -0.81 2.52; H7 -3.07 -0.87 4.12; H8 -2.82 0.52 3.03; C9 -0.12 1.49 2.91; H10 0.71 2.17 2.66; H11 -1.02 2.08 2.64; C12 -0.14 1.22 4.42; H13 -0.91 0.49 4.71; H14 -0.34 2.14 5.00; H15 0.83 0.84 4.78; C16 2.65 -2.72 3.34; H17 3.07 -2.90 4.34; H18 3.45 -2.89 2.60; H19 1.84 -3.44 3.17; C20 2.14 -1.29 3.25; H21 1.35 -1.15 4.01; C22 3.24 -0.26 3.45; H23 2.84 0.77 3.38; H24 4.02 -0.38 2.68; H25 3.71 -0.38 4.44; O26 1.49 -1.08 1.96; Ti(s) 0.09 0.19 -1.26; Al(s) 2.14 -1.24 0.20; Al(s) -1.95 -1.23 0.26; Al(s) 2.14 1.61 -0.05; Al(s) -1.96 1.61 -0.05"}, "doubts": ["Some of these results are doubtful; see the notes after them."], "notes_on_the_results": {"doubts": ["In DFT 2 of its 5 starts didn't stay whole, and the lowest of those became Al(CH3CH(CH3)O)(C2H5)* + C2H5*, so this minimum may be a high and short-lived one, whose energy is no guide to how strongly the face binds it."]}, "run_times": ["a search for a fragment's poses with the learned potential PET-MAD (110 atoms): 1,068 s on 16 vCPUs (AMD EPYC).", "relaxations with a learned potential, and not DFT (110 atoms): 43 s on one shared H100.", "rev-vdW-DF2 relaxation of a slab, 6 runs (84 to 110 atoms): 24 to 327 s each on 16 vCPUs (AMD EPYC).", "rev-vdW-DF2 single point on a slab, with a search for lower electronic states, 4 runs (84 to 110 atoms): 22 to 317 s each on 16 vCPUs (AMD EPYC).", "r²SCAN+rVV10 single point on a slab, with a search for lower electronic states, 2 runs (84 to 110 atoms): 122 to 165 s each on 16 vCPUs (AMD EPYC).", "optB88-vdW single point on a slab, with a search for lower electronic states, 2 runs (84 to 110 atoms): 37 to 49 s each on 16 vCPUs (AMD EPYC).", "RPBE single point on a slab, with a search for lower electronic states, 2 runs (84 to 110 atoms): 27 to 56 s each on 16 vCPUs (AMD EPYC).", "rev-vdW-DF2 force constants of an adsorbate by finite differences in the DFT code, 5 runs (110 atoms): 446 to 1,518 s each on 16 vCPUs (AMD EPYC, Intel Xeon)."]}